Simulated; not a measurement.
{"formula": "C16H12Cl2O2", "space_group": "P-1", "property": "electric field gradients and quadrupole couplings", "method": {"name": "r²SCAN+rVV10", "program": "dft", "known_error": "In our tests on 74 crystals, 83 quadrupole couplings of various elements lay typically 10% from the measured ones, and within 25% four times in five, though small ones can be far off."}, "notes": ["The gradients are for atoms at rest. Vzz is the tensor's principal value of largest size. A coupling is the size of eQVzz/h, for the isotope's tabulated quadrupole moment Q (Stone, IAEA, INDC(NDS)-0833, 2021). A site's number counts its element's sites in the structure's order.", "Our tests had no ²H. Where water or a CH₃, NH₃ or NH₄ group turns, a measured coupling is an average, and can be far smaller.", "The remaining notes are on the crystal's structure and ground state.", "In a crystal of molecules, the gap in r²SCAN+rVV10 was typically 35 to 45% narrower than by G₀W₀ in our tests."], "structure": {"cell": {"a": 7.096, "b": 9.871, "c": 9.87, "alpha": 85.98, "beta": 73.95, "gamma": 69.32}, "sites": [["C", "2i", 0.0754, 0.254, 0.2356], ["C", "2i", 0.0766, 0.2216, 0.6218], ["C", "2i", 0.0815, 0.2537, 0.0782], ["C", "2i", 0.1019, 0.993, 0.3067], ["C", "2i", 0.1167, 0.9691, 0.6518], ["C", "2i", 0.1406, 0.7413, 0.3409], ["C", "2i", 0.1458, 0.7307, 0.884], ["C", "2i", 0.1705, 0.7087, 0.726], ["C", "2i", 0.1901, 0.3299, 0.9643], ["C", "2i", 0.2036, 0.1029, 0.2721], ["C", "2i", 0.2045, 0.0773, 0.6167], ["C", "2i", 0.2294, 0.8477, 0.305], ["C", "2i", 0.2443, 0.816, 0.9435], ["C", "2i", 0.2584, 0.1676, 0.9599], ["C", "2i", 0.2573, 0.8155, 0.6348], ["C", "2i", 0.3022, 0.6557, 0.9635], ["H", "2i", 0.103, 0.3902, 0.8917], ["H", "2i", 0.1466, 0.3047, 0.5947], ["H", "2i", 0.1448, 0.888, 0.0332], ["H", "2i", 0.2213, 0.1155, 0.883], ["H", "2i", 0.2409, 0.6292, 0.3413], ["H", "2i", 0.2429, 0.6177, 0.0667], ["H", "2i", 0.291, 0.3781, 0.9909], ["H", "2i", 0.3727, 0.0479, 0.5865], ["H", "2i", 0.3601, 0.8531, 0.8708], ["H", "2i", 0.3975, 0.8208, 0.277], ["H", "2i", 0.4058, 0.108, 0.9832], ["H", "2i", 0.4541, 0.5862, 0.9023], ["O", "2i", 0.3888, 0.0722, 0.2613], ["O", "2i", 0.4338, 0.7788, 0.5581], ["Cl", "2i", 0.1641, 0.3827, 0.29], ["Cl", "2i", 0.3212, 0.5298, 0.6593]], "relaxed_in": "r²SCAN+rVV10", "starting_structure": "a measured one from the Crystallography Open Database"}, "values": {"sites": {"C1": {"Vzz_1e21_V_per_m2": 3.53, "asymmetry": 0.35}, "C2": {"Vzz_1e21_V_per_m2": 3.81, "asymmetry": 0.06}, "C3": {"Vzz_1e21_V_per_m2": -2.43, "asymmetry": 0.63}, "C4": {"Vzz_1e21_V_per_m2": 2.4, "asymmetry": 0.41}, "C5": {"Vzz_1e21_V_per_m2": 2.63, "asymmetry": 0.37}, "C6": {"Vzz_1e21_V_per_m2": 3.47, "asymmetry": 0.03}, "C7": {"Vzz_1e21_V_per_m2": -2.42, "asymmetry": 0.65}, "C8": {"Vzz_1e21_V_per_m2": 3.33, "asymmetry": 0.37}, "C9": {"Vzz_1e21_V_per_m2": 1.82, "asymmetry": 0.17}, "C10": {"Vzz_1e21_V_per_m2": 4.54, "asymmetry": 0.12}, "C11": {"Vzz_1e21_V_per_m2": 3.65, "asymmetry": 0.21}, "C12": {"Vzz_1e21_V_per_m2": 3.57, "asymmetry": 0.15}, "C13": {"Vzz_1e21_V_per_m2": 1.83, "asymmetry": 0.28}, "C14": {"Vzz_1e21_V_per_m2": 1.77, "asymmetry": 0.02}, "C15": {"Vzz_1e21_V_per_m2": 4.46, "asymmetry": 0.07}, "C16": {"Vzz_1e21_V_per_m2": 1.83, "asymmetry": 0.06}, "H1": {"Vzz_1e21_V_per_m2": 2.87, "asymmetry": 0.06, "isotope": "2H", "quadrupole_coupling_size_MHz": 0.199, "highest_NQR_line_MHz": 0.152}, "H2": {"Vzz_1e21_V_per_m2": 2.81, "asymmetry": 0.04, "isotope": "2H", "quadrupole_coupling_size_MHz": 0.194, "highest_NQR_line_MHz": 0.148}, "H3": {"Vzz_1e21_V_per_m2": 2.9, "asymmetry": 0.06, "isotope": "2H", "quadrupole_coupling_size_MHz": 0.2, "highest_NQR_line_MHz": 0.153}, "H4": {"Vzz_1e21_V_per_m2": 2.91, "asymmetry": 0.06, "isotope": "2H", "quadrupole_coupling_size_MHz": 0.201, "highest_NQR_line_MHz": 0.154}, "H5": {"Vzz_1e21_V_per_m2": 2.84, "asymmetry": 0.05, "isotope": "2H", "quadrupole_coupling_size_MHz": 0.196, "highest_NQR_line_MHz": 0.15}, "H6": {"Vzz_1e21_V_per_m2": 2.88, "asymmetry": 0.07, "isotope": "2H", "quadrupole_coupling_size_MHz": 0.199, "highest_NQR_line_MHz": 0.153}, "H7": {"Vzz_1e21_V_per_m2": 2.93, "asymmetry": 0.06, "isotope": "2H", "quadrupole_coupling_size_MHz": 0.202, "highest_NQR_line_MHz": 0.155}, "H8": {"Vzz_1e21_V_per_m2": 2.84, "asymmetry": 0.04, "isotope": "2H", "quadrupole_coupling_size_MHz": 0.196, "highest_NQR_line_MHz": 0.149}, "H9": {"Vzz_1e21_V_per_m2": 2.75, "asymmetry": 0.06, "isotope": "2H", "quadrupole_coupling_size_MHz": 0.19, "highest_NQR_line_MHz": 0.145}, "H10": {"Vzz_1e21_V_per_m2": 2.83, "asymmetry": 0.04, "isotope": "2H", "quadrupole_coupling_size_MHz": 0.196, "highest_NQR_line_MHz": 0.149}, "H11": {"Vzz_1e21_V_per_m2": 2.92, "asymmetry": 0.06, "isotope": "2H", "quadrupole_coupling_size_MHz": 0.202, "highest_NQR_line_MHz": 0.154}, "H12": {"Vzz_1e21_V_per_m2": 2.9, "asymmetry": 0.07, "isotope": "2H", "quadrupole_coupling_size_MHz": 0.2, "highest_NQR_line_MHz": 0.154}, "O1": {"Vzz_1e21_V_per_m2": -17.7, "asymmetry": 0.28, "isotope": "17O", "quadrupole_coupling_size_MHz": 11.0, "highest_NQR_line_MHz": 3.25}, "O2": {"Vzz_1e21_V_per_m2": -18.3, "asymmetry": 0.36, "isotope": "17O", "quadrupole_coupling_size_MHz": 11.3, "highest_NQR_line_MHz": 3.32}, "Cl1": {"Vzz_1e21_V_per_m2": 37.0, "asymmetry": 0.07, "Vzz_axis": "towards a neighbouring C", "isotope": "35Cl", "quadrupole_coupling_size_MHz": 73.1, "highest_NQR_line_MHz": 36.6}, "Cl2": {"Vzz_1e21_V_per_m2": 37.3, "asymmetry": 0.07, "Vzz_axis": "towards a neighbouring C", "isotope": "35Cl", "quadrupole_coupling_size_MHz": 73.6, "highest_NQR_line_MHz": 36.8}}}, "ground_state": {"method": "r²SCAN+rVV10", "program": "dft", "energy_above_hull_meV_per_atom": 299, "magnetic_order": "none"}, "notes_on_the_results": {"notes": ["By Löwdin's projections, Cl1's p orbital along the axis of Vzz holds 1.27 electrons, and the two across it 1.95 each on average; Cl2's p orbital along the axis of Vzz holds 1.26 electrons, and the two across it 1.95 each on average. These counts move charge from anions to cations, so they compare only between sites with like neighbours, and to about 0.03 electron. In our tests such counts followed large changes of a gradient, but not always those of about 10%.", "The remaining notes are on the crystal's structure and ground state.", "Its volume ends 6% smaller than in the measured structure from which it began. The calculation leaves out thermal and zero-point expansion."]}, "run_times": {"this_property": ["r²SCAN+rVV10 single point with electric field gradients (64 atoms, 80 k-points): 20 s on 16 vCPUs (AMD EPYC).", "r²SCAN+rVV10 single point (64 atoms, 80 k-points): 40 s on 16 vCPUs (AMD EPYC).", "Together these used 16 vCPU-minutes."]}}